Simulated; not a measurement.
{"formula": "SnCl4", "space_group": "P2_1/c", "property": "Mössbauer parameters", "of": {"nucleus": "119Sn"}, "method": {"name": "r²SCAN+rVV10", "program": "dft", "known_error": "In our tests its isomer shifts missed 27 measured ones by 0.12 mm/s on average, and its splittings were typically a quarter off, and too large for tin(II)."}, "notes": ["The parameters are for atoms at rest. Velocities are for the γ ray of 23.87 keV. The splitting has the sign of eQVzz, for the excited level's tabulated quadrupole moment Q of −132 mb (Stone, IAEA, INDC(NDS)-0833, 2021).", "The isomer shift is against CaSnO₃ or SnO₂, from the density at the nucleus by a straight line that is fitted to the measured shifts of 27 sites. How well it ranks similar crystals hasn't been tested.", "Spin–orbit coupling is left out, which can move the gradients at and beside Sn. In our tests it moved some heavy elements' by next to nothing, and Bi's in Bi₂Se₃ by over half.", "Where the asymmetry is near 1, the signs and Vzz's axis say little.", "The remaining notes are on the crystal's structure and ground state.", "In a crystal of molecules, the gap in r²SCAN+rVV10 was typically 35 to 45% narrower than by G₀W₀ in our tests."], "values": {"sites": {"Sn": {"isomer_shift_mm_per_s": 0.91, "quadrupole_splitting_mm_per_s": -0.08, "Vzz_1e21_V_per_m2": 0.84, "asymmetry": 0.85, "Vzz_axis": "at 53° to its shortest bond (to Cl)"}}}, "structure": {"cell": {"a": 9.62, "b": 6.519, "c": 9.727, "beta": 102.24}, "sites": [["Sn", "4e", 0.2479, 0.0807, 0.3733], ["Cl", "4e", 0.058, 0.077, 0.1842], ["Cl", "4e", 0.1878, 0.5871, 0.0601], ["Cl", "4e", 0.3128, 0.0873, 0.9346], ["Cl", "4e", 0.436, 0.5861, 0.8104]], "relaxed_in": "r²SCAN+rVV10", "starting_structure": "a calculated one from the Materials Project"}, "ground_state": {"method": "r²SCAN+rVV10", "program": "dft", "energy_above_hull_meV_per_atom": 0, "magnetic_order": "none"}, "notes_on_the_results": {"notes": ["By Löwdin's projections, Sn's valence shell holds 1.04 s and 1.70 p electrons, of which the p orbital along the axis of Vzz holds 0.57 electrons, and the two across it 0.57 each on average. These counts move charge from anions to cations, so they compare only between sites with like neighbours, and to about 0.03 electron. In our tests an imbalance of under 0.2 electron followed the gradient poorly. In a few test crystals an s electron was worth about +3.6 mm/s of shift, and a p electron −0.4."]}, "run_times": {"this_property": ["r²SCAN+rVV10 single point with electric field gradients (20 atoms, 72 k-points): 12 s on 16 vCPUs (AMD EPYC).", "r²SCAN+rVV10 single point (20 atoms, 72 k-points): 18 s on 16 vCPUs (AMD EPYC).", "Together these used 8.0 vCPU-minutes."]}}